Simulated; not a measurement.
{"formula": "Li3Fe2O6", "space_group": "C2/m", "property": "orbital make-up of the electronic states", "method": {"name": "r²SCAN+U (U = 2.5 eV on Fe), with Löwdin's projections of the states", "program": "our DFT code", "known_error": "In our tests on eleven compounds of Cr to Ni, VASP's U, which acts on other orbitals than our DFT code's, gave the d states 1 to 9 points more of the valence edge, in one made the lowest empty state another band's, and moved the d states' centre up by up to 0.4 eV and the anion's p down by up to 0.6 in the five where those were compared, while another choice of orbitals often changes a share by 10 to 60% of itself."}, "notes": ["Our DFT code projects the states on free atoms' orbitals, made orthogonal by Löwdin's method, and our own script averages over energy, so counts and shares are approximate.", "A shell's centre is the mean energy of the middle 80% of its filled states, over all its element's atoms, and its marks are the means around their 10% and 90% points. Its count includes its share of the bonds, so a formally empty shell has one too.", "What a shell has below the lowest energy that is counted, as in the 2s bands of N, O and F, is left out, so its count can be short.", "Energies are from the Fermi level, and states are counted down to −12 eV. A shell may have gaps between its marks, so its centre is a mean and needn't be a level. Weight in a distant band can pull a mark far out, and the centre too.", "The U lowers the filled states of the shell that it acts on and raises the empty ones, so these figures depend on its size.", "Densities of states are of both spins, and are converged to about 5%, except beside narrow peaks and in dips. Those at the Fermi level are averaged over about 0.1 eV, so beside a steep edge they take in its tail.", "The rest of the states lies in shells that aren't named, such as most elements' outer s, or in no orbital, as between the atoms. Most metals' empty p shells aren't projected on, so their neighbours' counts and shares take in part of that weight.", "The remaining notes are on the crystal's structure and ground state.", "r²SCAN+U can choose the wrong magnetic order, or give one to a crystal that really has none."], "caution": "The crystal's structure or ground state is in some doubt; see the notes after the results.", "structure": {"cell": {"a": 4.947, "b": 8.61, "c": 4.951, "beta": 108.85}, "sites": [["Li", "2a", 0, 0, 0], ["Li", "4g", 0, 0.3516, 0], ["Fe", "4h", 0, 0.1692, 0.5], ["O", "4i", 0.2059, 0, 0.731], ["O", "8j", 0.224, 0.1887, 0.2683]], "relaxed_in": "r²SCAN+U (U = 2.5 eV on Fe)", "starting_structure": "a calculated one from the Alexandria database"}, "values": {"filled_shells": {"Fe 3d": {"electrons_per_atom": 5.6, "centre_eV": -6.23, "lower_mark_eV": -7.7, "upper_mark_eV": -2.8}, "O 2p": {"electrons_per_atom": 5.0, "centre_eV": -3.36, "lower_mark_eV": -6.2, "upper_mark_eV": -1.6}}, "states_at_the_fermi_level_per_eV_per_atom": 0.054, "mean_states_per_eV_per_atom_in_ranges_from_the_fermi_level": {"−1.5 to 0 eV": 0.16, "−0.3 to 0 eV": 0.13, "0 to 0.3 eV": 0.26, "0 to 1.5 eV": 0.22}, "shares_at_the_fermi_level_percent": {"O 2p": 67, "Fe 3d": 29, "the rest": 4}, "states_at_the_fermi_level_per_eV_per_atom_of_its_element": {"Fe 3d": 0.086, "O 2p": 0.066}}, "ground_state": {"method": "r²SCAN+U", "program": "our DFT code", "energy_above_hull_meV_per_atom": 90, "magnetic_order": "antiferromagnetic"}, "notes_on_the_results": {"notes": ["Within 1.5 eV of the Fermi level the density of states, per eV and atom and averaged over about 0.1 eV, is highest (0.84) at the lower end of that range. Unaveraged, it is under 0.002, as in a gap or a very light band, from about +0.92 to +1.33 eV.", "The remaining notes are on the crystal's structure and ground state.", "Another structure of this formula, one from the Materials Project in space group P1, lies 5 meV per atom below the crystal.", "Against the structure on which the magnetic orders were first compared, the lowest one's relaxation strains the crystal by up to 1.4%.", "The electrons with a U may settle in several states, and this is the lowest that a search found in this cell.", "The crystal comes out as a metal with its U, which suits insulators: a U favours moments, and an order of charges or orbitals that would open a gap can be missed."]}, "run_times": {"this_property": ["Our DFT code, r²SCAN+U single point with density of states (22 atoms, 256 k-points, 1,568-point k-mesh for the density of states, spin-polarised): 2.2 min on 16 vCPUs (Intel Xeon)."]}}